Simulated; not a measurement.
{"formula": "HfOsIrGa", "space_group": "F-43m", "property": "a calculation that gave no result", "of": {"calculation": "an absorption spectrum with spin–orbit coupling", "settings": {"gap": "HSE06", "wavelength": 589, "thickness": 500}}, "method": {"name": "an absorption spectrum with spin–orbit coupling, for the crystal as relaxed in r²SCAN", "program": "dft"}, "notes": ["The remaining notes are on the crystal's structure and ground state.", "The ground state's two gaps alone don't show whether spin–orbit coupling has inverted the bands.", "In an intermetallic compound, boride, carbide or silicide of a transition metal, the gap in r²SCAN can be too wide as well as too narrow."], "structure": {"cell": {"a": 6.277}, "sites": [["Hf", "4a", 0, 0, 0], ["Os", "4c", 0.25, 0.25, 0.25], ["Ir", "4d", 0.75, 0.75, 0.75], ["Ga", "4b", 0.5, 0.5, 0.5]], "relaxed_in": "r²SCAN", "starting_structure": "a calculated one from the Alexandria database"}, "ground_state": {"method": "r²SCAN", "program": "dft", "energy_above_hull_meV_per_atom": 25, "magnetic_order": "none"}, "notes_on_the_results": {"notes": ["With spin–orbit coupling r²SCAN's bands have no gap, against 0.08 eV without it, and a metal's spectrum with the coupling hasn't been set up here."]}, "run_times": {"this_calculation": ["r²SCAN single point, 2 runs (4 atoms): 3 s (5×5×5 k-mesh) and 10 s (15×15×15 k-mesh) on 4 vCPUs (Intel Xeon).", "r²SCAN+SOC single point with band energies (4 atoms, 432 k-points, with a search for the band edges over many further k-points): 20 s on 4 vCPUs (Intel Xeon).", "Together these used 2.2 vCPU-minutes."]}}